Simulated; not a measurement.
{"formula": "Sc3CuGe3", "space_group": "C2/m", "property": "optical response and colour of a metal", "method": {"name": "r²SCAN", "program": "dft", "known_error": "In our tests on 21 metals, its reflectance near 633 nm missed the measured one by 4 percentage points in the median, but by 19 to 28 in copper, TiN and AuAl₂, and in an earlier test by 38 in VN."}, "notes": ["The spectrum is that of independent particles, without local fields or spin–orbit coupling. The free electrons' damping isn't calculated, but taken as 0.1 eV. The transitions between bands are smeared by 0.1 eV, and their lifetimes, which would smooth peaks and dips, are left out.", "A reflectance is a flat surface's at normal incidence, and the colour is that of its mirror reflection in daylight. They and ε are means over polarisations. The film is free-standing and has that mean ε, and the sunlight is AM1.5G. The sphere is far smaller than the wavelength, and a value for a range is a mean over photon energy.", "The lowest plasmon is taken as the first energy at which ε₁ rises through zero with an ε₂ under 2, or under 5 if that zero is sharp. The strongest peak of energy loss can lie far higher. Over 8 eV ε₁ often grazes zero, so the plasmon can be many eV wide, and another zero could have counted. Its energy hasn't been tested against measurement."], "values": {"unscreened_plasma_energy_of_free_electrons_eV": 2.07, "least_unscreened_plasma_energy_over_polarisations_eV": 1.73, "polarisation_of_plasmon_and_onset": "in the direction in which the crystal conducts best", "lowest_plasmon_eV": 15.98, "interband_onset_eV": null, "reflectance_percent": {"450 nm": 47, "550 nm": 47, "633 nm": 48, "650 nm": 47}, "permittivity_at_633_nm": {"ε1": 7.2, "ε2": 18}, "interband_ε2": {"0.5 eV": 62, "0.75 eV": 50, "1 eV": 26, "1.25 eV": 17, "1.5 eV": 14, "2 eV": 18, "3 eV": 13, "5 eV": 11}, "colour_CIELAB": {"L*": 75, "a*": 0, "b*": 1, "C*": 1}, "sunlight_absorbed_by_an_opaque_piece_percent": 49, "daylight_through_a_10_nm_film_percent": 26, "width_of_hyperbolic_range_eV": 0.0, "absorption_of_a_small_sphere_in_water_um2_per_um3": {"400 to 700 nm": 14, "700 to 1350 nm": 6.8}, "mean_interband_ε2_from_800_to_2500_nm": 32}, "structure": {"cell": {"a": 10.046, "b": 4.044, "c": 13.106, "beta": 109.95}, "sites": [["Sc", "4i", 0.0289, 0, 0.38], ["Sc", "4i", 0.0995, 0, 0.923], ["Sc", "4i", 0.2391, 0, 0.2241], ["Cu", "4i", 0.2628, 0, 0.6047], ["Ge", "4i", 0.3657, 0, 0.4506], ["Ge", "4i", 0.373, 0, 0.9239], ["Ge", "4i", 0.4751, 0, 0.7672]], "relaxed_in": "r²SCAN", "starting_structure": "a calculated one from the Alexandria database"}, "ground_state": {"method": "r²SCAN", "program": "dft", "energy_above_hull_meV_per_atom": 32, "magnetic_order": "none"}, "notes_on_the_results": {"notes": ["The free electrons' plasma energy is 2.07 eV (2.5 at 8° from c, 1.9 nearly perpendicular to the bc plane and 1.7 along b). The plasmon is given for light polarised in the direction in which the crystal conducts best. That polarisation's ε₁ first rises through zero at 1.42 eV, but with an ε₂ of 14 that is too damped to count as a plasmon. The lowest zero that is sharp, or has little loss, is the plasmon at 15.98 eV.", "Up to 8 eV, the mean ε₂ of the transitions between bands has a local peak of 18 at 2.0 eV. For light polarised in the direction in which the crystal conducts best, the ε₂ of the transitions between bands is already over 1 at 0.3 eV, the lowest energy that is looked at, so no onset is given. A clear window, in which it stays under 1 just above the plasmon, is looked for only where the plasmon lies under 5 eV.", "At 633 nm, depending on the polarisation, the reflectance runs from 44 to 53%, a contrast of 9 points.", "Between 0.5 and 5 eV, a small sphere of it in water absorbs with its most prominent peak at 1.44 eV, where its cross-section for each volume is 9.0 μm² per μm³ and ε is −0.55 + 12i for the polarisation that absorbs most. By 5 eV that cross-section has risen further, to 47. The sphere's plasmon needs ε₁ near −3.5 and a small ε₂.", "From 0.3 eV, the lowest energy that is looked at, to 1.45 eV, ε₁ is negative for one polarisation and positive for another, and that is the widest of several such stretches. But to count as hyperbolic it has to be larger in size than ε₂ in both, and no such range is 0.05 eV wide. Within that stretch it comes nearest at 0.52 eV, where ε is −37 + 82i at 15° from c and 28 + 69i at 35° from a."]}, "run_times": {"this_property": ["r²SCAN single point with independent-particle optics (14 atoms, 288 k-points, 144-point k-mesh for the optics, 199 bands, k·p interpolation between the k-points): 78 s on 16 vCPUs (AMD EPYC)."]}}